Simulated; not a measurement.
{"formula": "Cs4Pr3DyS8", "space_group": "R-3m", "property": "effective masses", "method": {"name": "r²SCAN+rVV10 without spin–orbit coupling or phonons, as the bare bands' conductivity masses, averaged over each edge's carriers at 300 K", "program": "Our DFT code and BoltzTraP2 26.3.1", "known_error": "We have no test with 4f electrons in the core, and in our tests against HSE06 with spin–orbit coupling, r²SCAN's mean masses were 8% off for the electrons of 12 semiconductors and 13% off for the holes of nine, which were mostly too light."}, "notes": ["A carrier's mass is the harmonic mean over directions.", "The distance to the next band is the least at one k-point, among the states within 0.1 eV of the edge.", "Real 4f levels, which are left out, can lie within the gap, and then take the place of a band edge.", "Spin–orbit coupling splits a degenerate valence top, and can make the holes' density-of-states mass lighter.", "The calculated cell is nearly 4 copies of a smaller one. That folds the bands, so the next band can be the same one, brought from another wavevector.", "The remaining notes are on the crystal's structure and ground state.", "Pr and Dy are calculated as trivalent, with their 4f electrons held in the core, so those moments and levels are left out. Their PAW files are pslibrary's, regenerated with an added f projector that was set by agreement with VASP.", "The gap in r²SCAN+rVV10 is usually too narrow, but the 4f levels that are left out, above all Pr's and Tb's, can really lie inside a wide gap, and make the real one narrower still."], "structure": {"cell": {"a": 8.391, "c": 24.164}, "sites": [["Cs", "3a", 0, 0, 0], ["Cs", "9e", 0.5, 0, 0], ["Pr", "9d", 0.5, 0, 0.5], ["Dy", "3b", 0, 0, 0.5], ["S", "6c", 0, 0, 0.2304], ["S", "18h", 0.1617, 0.8383, 0.5624]], "relaxed_in": "r²SCAN+rVV10", "starting_structure": "a calculated one from the Alexandria database"}, "values": {"electron_mass_mₑ": 0.56, "electron_masses_by_direction_mₑ": {"in the ab plane": 0.52, "along c": 0.65}, "electron_density_of_states_mass_mₑ": 0.89, "effective_density_of_conduction_states_at_300_K_per_cm3": 2.1e+19, "distance_to_the_next_conduction_band_eV": 0.01, "hole_mass_mₑ": 1.0, "hole_masses_by_direction_mₑ": {"in the ab plane": 0.75, "along c": 3.8}, "hole_density_of_states_mass_mₑ": 2.0, "effective_density_of_valence_states_at_300_K_per_cm3": 7e+19, "distance_to_the_next_valence_band_eV": 0.0}, "ground_state": {"method": "r²SCAN+rVV10", "program": "our DFT code", "energy_above_hull_meV_per_atom": 8, "magnetic_order_without_4f_moments": "none"}, "notes_on_the_results": {"notes": ["Two bands meet at the valence top, to within 5 meV."]}, "run_times": {"this_property": ["Our DFT code, r²SCAN+rVV10 single point with band energies, 6 runs (16 atoms, 25 k-points): from 8 s (bands at 17 k-points) to 42 s (bands at 320 k-points) on 16 vCPUs (Intel Xeon), summing to 3.2 min.", "BoltzTraP2, band interpolation and Boltzmann transport (16 atoms, 10 bands, 539 irreducible k-points): 18 s on 4 vCPUs (Intel Xeon).", "Together these used 52 vCPU-minutes."]}}